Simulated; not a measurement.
{"formula": "CoTa2O6", "space_group": "P4_2/mnm", "property": "the electronic and static permittivities, Born charges and optical vibrations at Γ", "method": {"name": "the dielectric response, starting from the crystal as relaxed in r²SCAN+U (U = 2.3 eV on Co)", "program": "our DFT code", "run_in": "r²SCAN+U, with HSE06's ε∞", "by_quantity": ["birefringence: HSE06, on the structure from r²SCAN+U, of the electrons alone, at long wavelengths; in size", "electronic permittivity: HSE06, on the structure from r²SCAN+U", "refractive index: HSE06, on the structure from r²SCAN+U, of the electrons alone, at long wavelengths"], "in_general": "Perturbation theory gives the electronic permittivity and, except in most magnets, the Born charges. Where it can't take the ground state's functional, another stands in. Harmonic vibrations give the ions' part. Against measurements, r²SCAN's electronic permittivity was typically 5% off (HSE06's 2%), at worst 31% high or 66% low, and the top frequency 3%. Across 120 crystals, r²SCAN's static permittivity was typically 4% off below 20, and 21% above. Our DFT code gives the electrons' response and force constants. A repeat uses VASP. Our own scripts take slopes where runs give only forces or Berry phases, impose symmetry and sum rules, find the modes, and apply Gonze and Lee's formulas."}, "caution": "Some of these results are doubtful; see the notes after them.", "structure": {"cell": {"a": 4.749, "c": 9.162}, "sites": [["Co", "2a", 0, 0, 0], ["Ta", "4e", 0, 0, 0.331], ["O", "4f", 0.3114, 0.3114, 0], ["O", "8j", 0.2954, 0.2954, 0.3231]], "relaxed_in": "r²SCAN+U (U = 2.3 eV on Co)", "starting_structure": "a measured one from the Crystallography Open Database"}, "values": {"electronic_permittivity": "4.81 (in HSE06, on the structure from r²SCAN+U)", "static_permittivity": 30.6, "refractive_index": "2.193 (in HSE06, on the structure from r²SCAN+U)", "birefringence": "0.08 (in HSE06, on the structure from r²SCAN+U)", "lowest_optical_vibration_at_Γ_in_cm⁻¹": "32 (in r²SCAN+U)", "highest_vibration_at_Γ_without_the_longitudinal_shift_in_cm⁻¹": "888 (in r²SCAN+U)", "highest_vibration_at_Γ_with_the_longitudinal_shift_in_cm⁻¹": 888}, "notes_on_the_results": {"notes": ["Our DFT code calculated the vibrations at Γ and the Born charges in r²SCAN+U, from the forces and the Berry phases with atoms moved, for the relaxed crystal, in its magnetic order and averaged over that order's domains. Perturbation theory here doesn't take that functional with spin, so the electronic permittivity is HSE06's, on the same structure. The field's k-mesh was a little too coarse. So the response is corrected by half of the change that PBEsol+U shows from that mesh to a converged one, since HSE06's electronic permittivity changed by about that share in our tests. Uncorrected, its mean is 4.79. In our tests HSE06's electronic permittivity was 5% below the measured one in MnO, and 7 to 25% below PBEsol+U's in four oxides.", "Electronic permittivity ε∞, with the ions held: 4.69 in the plane of a and b and 5.05 along c, with a mean of 4.81. Well below the gap and above the vibrations, the mean gives a refractive index of 2.193, and the birefringence is 0.080, with the higher index for a field along c.", "Born charges in e, as means over directions: Co +2.37 (principal values +1.97, +2.31 and +2.84), Ta +7.33 (principal values +6.24, +7.87 and +7.89), O1 −2.70 (principal values −3.96, −2.90 and −1.25), O2 −2.91 (principal values −5.29, −2.13 and −1.30).", "Static permittivity, with the ions free and the cell held: 30.6 in the plane of a and b and 30.6 along c, with a mean of 30.6. Of the 25.8 that the ions add to the mean, 13.7 comes from the vibration at 219 cm⁻¹ (kinetic energy 78% O, 11% Co and 11% Ta) and 7.75 from that at 285 cm⁻¹ (77% O and 13% Co). The lowest vibration that adds 0.1 or more is at 191 cm⁻¹ (75% Co and 22% Ta), and adds 0.54. The polar vibrations' mean frequency, weighted by what each adds and taken over inverse squares, is 248 cm⁻¹.", "Optical vibrations at Γ, without the longitudinal shift, run from 32 to 888 cm⁻¹, and number 51. The lowest one's kinetic energy is 99% Ta, and the highest one's 99% O. With the field that a long polar wave brings, the polar vibrations reach 877 cm⁻¹ at most, so the highest frequency is still the 888 of one that isn't polar.", "For comparison, the crystal was relaxed again and calculated wholly in PBEsol, with a U of 3.32 eV on Co. Its volume there is 0.7% smaller. That gives a mean electronic permittivity of 5.88 and a static one of 32.2, with the lowest vibration at 36 cm⁻¹."], "on_the_method": {"caveats": ["Our DFT code calculated the vibrations at Γ and the Born charges in r²SCAN+U, from the forces and the Berry phases with atoms moved, for the relaxed crystal, in its magnetic order and averaged over that order's domains. Perturbation theory here doesn't take that functional with spin, so the electronic permittivity is HSE06's, on the same structure. The field's k-mesh was a little too coarse. So the response is corrected by half of the change that PBEsol+U shows from that mesh to a converged one, since HSE06's electronic permittivity changed by about that share in our tests. Uncorrected, its mean is 4.79. In our tests HSE06's electronic permittivity was 5% below the measured one in MnO, and 7 to 25% below PBEsol+U's in four oxides."]}}, "run_times": {"this_calculation": ["Our DFT code, r²SCAN+U finite-difference Γ-point phonons with their ground state (36 atoms, 24 k-points, spin-polarised): 51 min on 16 vCPUs (AMD EPYC).", "Our DFT code, r²SCAN+U single point with Berry-phase polarisation, 31 runs (36 atoms, 45 k-points, spin-polarised): 2.0 to 8.2 min each on 16 vCPUs, summing to 2.1 h.", "Our DFT code, HSE06 single point (36 atoms, 12 k-points, spin-polarised): 7.4 min on 16 vCPUs (AMD EPYC).", "Our DFT code, HSE06 DFPT permittivity and Born charges with their ground state (36 atoms, 12 k-points, spin-polarised): 58 min on 32 vCPUs (AMD EPYC).", "Our DFT code, PBEsol+U single point, 2 runs (36 atoms, 24 k-points, spin-polarised): 26 to 38 s each on 4 vCPUs (AMD EPYC).", "Our DFT code, PBEsol+U single point, 2 runs (36 atoms, 90 k-points, spin-polarised): 23 to 42 s each on 16 vCPUs.", "Our DFT code, PBEsol+U search for the lowest filling of the orbitals (36 atoms, 12 k-points, spin-polarised, light settings): 2.7 min on 4 vCPUs (AMD EPYC).", "Our DFT code, PBEsol+U single point with band energies, 6 runs (36 atoms, 90 k-points, spin-polarised): from 26 s (bands at 19 k-points) to 60 s (bands at 55 k-points) on 16 vCPUs, summing to 4.0 min.", "Our DFT code, PBEsol+U DFPT permittivity and Born charges with their ground state, 2 runs (36 atoms, spin-polarised): 2.1 min (12 k-points) and 5.3 min (32 k-points, 32-point k-mesh for the field's response in a reduced basis) on 16 vCPUs (AMD EPYC).", "Our DFT code, PBEsol+U relaxation (36 atoms, 24 k-points, spin-polarised, 6 steps): 20 s on 16 vCPUs (AMD EPYC).", "Our DFT code, PBEsol+U DFPT Γ-point phonons, permittivity and Born charges with their ground state (36 atoms, 32 k-points, 32-point k-mesh for the field's response in a reduced basis, spin-polarised): 57 min on 16 vCPUs (AMD EPYC).", "Together these used 100 vCPU-hours."]}}